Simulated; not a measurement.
{"material": "amorphous Hf₀.₈Ti₀.₂O₁.₇₁N₀.₁₉ on GaN", "family": "amorphous insulators on GaN and silicon carbide", "design": {"channel": "GaN", "host": "Hf", "guest": "Ti", "share": 0.2, "nitrogen": 0.1}, "what": "one periodic stack of amorphous Hf₀.₈Ti₀.₂O₁.₇₁N₀.₁₉ and GaN(0001), with two interfaces", "formula": "Ga120Hf29Ti7H18N128O69", "method": "Quenched from the melt with the learned potential PET-MAD, and partly relaxed in r²SCAN with the channel's inner planes held. The barriers use this stack's line-up, HSE06 edges for the channel, and dielectric-dependent PBE0 edges for the vibrating glass. The channel is two mirrored halves, whose backs are capped with hydrogen and face each other across a gap.", "check_against_measurements": {"summary": "Barriers for holes were compared with 18 photoemission values from three groups, mostly of simple oxides on GaN. A change of insulator within one group's values was 0.63 eV off, against 1.03 eV for predicting no change, but among the metal oxides alone it was hardly better than predicting no change. Barriers for electrons failed the same check (1.6 eV off, no better than no change), and oxynitrides, the interface's own dipole and the other properties are unchecked.", "properties": {"barrier for holes": {"bar": "missed, with an error in a change of 0.63 eV, where 0.5 was allowed and predicting no change gives 1.03", "least_change_taken_as_resolved": "0.65 eV"}}, "failed": {"barrier for electrons": "an error in a change of 1.63 eV, against a bar of 0.50 and 1.60 for predicting no change"}}, "known_limit": "Against 12 measured cases on GaN and SiC, ten of this method's conduction edges were within about 0.8 eV, as often high as low. MgO's was about 3 eV too low, and that of an oxide of Al and Ti 1.5 eV too high. So a change in the barrier for electrons between insulators was no better than predicting none.", "caveats": ["By our own rule, a cell is partly crystallised if its cations' strongest Bragg peak is over half a perfect crystal's. Glassy ones have 0.15 to 0.4 of it, and some lie between.", "The hybrid's gaps of these glasses can miss those of real films by about 2 eV either way. Silica's is 9.9 eV against a measured 8.9 (Afanas'ev and Stesmans, 2000), and MgO's barriers on GaN are 2.3 eV for holes and 0.1 for electrons, against a measured 1.2 and 2.8 (Supardan and colleagues, 2019)."], "against_photoemission": "This very pair wasn't compared. In the check's HfO₂ on GaN, the barrier for holes is 0.31 eV above the median of 2 series of measurements (whose values span 1.3 eV). Nitrogen moves the valence edge, and this design may miss by another amount.", "quench_ps": 13.8, "partly_crystallised": false, "strongest_bragg_peak_of_the_cations": 0.352, "barriers_ev": {"electrons": 0.683, "holes": 0.867}, "r2scan_gap_at_one_k_point_ev": 1.793, "largest_force_left_ev_angstrom": 0.074, "structure_from_learned_potential": {"lattice_angstrom": [[9.567, 5.524, 0.0], [-9.567, 5.524, 0.0], [0.0, 0.0, 44.21]], "sites_fractional": [["Ga", 0.9957, 0.5029, 0.6346], ["Ga", 0.1578, 0.8342, 0.6351], ["Ga", 0.9967, 0.9992, 0.6306], ["Ga", 0.1635, 0.3402, 0.6341], ["Ga", 0.3276, 0.6718, 0.6366], ["Ga", 0.3323, 0.1706, 0.6267], ["Ga", 0.494, 0.501, 0.6355], ["Ga", 0.6598, 0.8327, 0.636], ["Ga", 0.5028, 0.0055, 0.6364], ["Ga", 0.665, 0.336, 0.6358], ["Ga", 0.8273, 0.6682, 0.6331], ["Ga", 0.8288, 0.1682, 0.6335], ["N", 0.1632, 0.6714, 0.6201], ["N", 0.3303, 0.0006, 0.6218], ["N", 0.1652, 0.1726, 0.6194], ["N", 0.329, 0.5053, 0.6203], ["N", 0.4945, 0.836, 0.6204], ["N", 0.4991, 0.3368, 0.6191], ["N", 0.6593, 0.6665, 0.6202], ["N", 0.8283, 0.9994, 0.6201], ["N", 0.6638, 0.1696, 0.6196], ["N", 0.8291, 0.5023, 0.6201], ["N", 0.9959, 0.833, 0.6183], ["N", 0.9962, 0.3358, 0.6199], ["Ga", 0.1668, 0.667, 0.5763], ["Ga", 0.3334, 0.9978, 0.5758], ["Ga", 0.1656, 0.1681, 0.5745], ["Ga", 0.3333, 0.5016, 0.5763], ["Ga", 0.499, 0.8332, 0.5766], ["Ga", 0.5024, 0.336, 0.575], ["Ga", 0.6655, 0.6669, 0.5762], ["Ga", 0.831, 0.9992, 0.5758], ["Ga", 0.666, 0.1669, 0.576], ["Ga", 0.833, 0.5001, 0.576], ["Ga", 0.9998, 0.8323, 0.5749], ["Ga", 0.9994, 0.3339, 0.5758], ["N", 0.0, 0.5, 0.5614], ["N", 0.1667, 0.8333, 0.5614], ["N", 0.0, 0.0, 0.5614], ["N", 0.1667, 0.3333, 0.5614], ["N", 0.3333, 0.6667, 0.5614], ["N", 0.3333, 0.1667, 0.5614], ["N", 0.5, 0.5, 0.5614], ["N", 0.6667, 0.8333, 0.5614], ["N", 0.5, 0.0, 0.5614], ["N", 0.6667, 0.3333, 0.5614], ["N", 0.8333, 0.6667, 0.5614], ["N", 0.8333, 0.1667, 0.5614], ["Ga", 0.0, 0.5, 0.5171], ["Ga", 0.1667, 0.8333, 0.5171], ["Ga", 0.0, 0.0, 0.5171], ["Ga", 0.1667, 0.3333, 0.5171], ["Ga", 0.3333, 0.6667, 0.5171], ["Ga", 0.3333, 0.1667, 0.5171], ["Ga", 0.5, 0.5, 0.5171], ["Ga", 0.6667, 0.8333, 0.5171], ["Ga", 0.5, 0.0, 0.5171], ["Ga", 0.6667, 0.3333, 0.5171], ["Ga", 0.8333, 0.6667, 0.5171], ["Ga", 0.8333, 0.1667, 0.5171], ["N", 0.1667, 0.6667, 0.5027], ["N", 0.3333, 1.0, 0.5027], ["N", 0.1667, 0.1667, 0.5027], ["N", 0.3333, 0.5, 0.5027], ["N", 0.5, 0.8333, 0.5027], ["N", 0.5, 0.3333, 0.5027], ["N", 0.6667, 0.6667, 0.5027], ["N", 0.8333, 1.0, 0.5027], ["N", 0.6667, 0.1667, 0.5027], ["N", 0.8333, 0.5, 0.5027], ["N", 0.0, 0.8333, 0.5027], ["N", 1.0, 0.3333, 0.5027], ["Ga", 0.1667, 0.6667, 0.4584], ["Ga", 0.3333, 1.0, 0.4584], ["Ga", 0.1667, 0.1667, 0.4584], ["Ga", 0.3333, 0.5, 0.4584], ["Ga", 0.5, 0.8333, 0.4584], ["Ga", 0.5, 0.3333, 0.4584], ["Ga", 0.6667, 0.6667, 0.4584], ["Ga", 0.8333, 1.0, 0.4584], ["Ga", 0.6667, 0.1667, 0.4584], ["Ga", 0.8333, 0.5, 0.4584], ["Ga", 0.0, 0.8333, 0.4584], ["Ga", 1.0, 0.3333, 0.4584], ["N", 0.0, 0.5, 0.4439], ["N", 0.1667, 0.8333, 0.4439], ["N", 0.0, 0.0, 0.4439], ["N", 0.1667, 0.3333, 0.4439], ["N", 0.3333, 0.6667, 0.4439], ["N", 0.3333, 0.1667, 0.4439], ["N", 0.5, 0.5, 0.4439], ["N", 0.6667, 0.8333, 0.4439], ["N", 0.5, 0.0, 0.4439], ["N", 0.6667, 0.3333, 0.4439], ["N", 0.8333, 0.6667, 0.4439], ["N", 0.8333, 0.1667, 0.4439], ["Ga", 0.0, 0.5, 0.3997], ["Ga", 0.1667, 0.8333, 0.3997], ["Ga", 0.0, 0.0, 0.3997], ["Ga", 0.1667, 0.3333, 0.3997], ["Ga", 0.3333, 0.6667, 0.3997], ["Ga", 0.3333, 0.1667, 0.3997], ["Ga", 0.5, 0.5, 0.3997], ["Ga", 0.6667, 0.8333, 0.3997], ["Ga", 0.5, 0.0, 0.3997], ["Ga", 0.6667, 0.3333, 0.3997], ["Ga", 0.8333, 0.6667, 0.3997], ["Ga", 0.8333, 0.1667, 0.3997], ["N", 0.1667, 0.6667, 0.3852], ["N", 0.3333, 1.0, 0.3852], ["N", 0.1667, 0.1667, 0.3852], ["N", 0.3333, 0.5, 0.3852], ["N", 0.5, 0.8333, 0.3852], ["N", 0.5, 0.3333, 0.3852], ["N", 0.6667, 0.6667, 0.3852], ["N", 0.8333, 1.0, 0.3852], ["N", 0.6667, 0.1667, 0.3852], ["N", 0.8333, 0.5, 0.3852], ["N", 0.0, 0.8333, 0.3852], ["N", 1.0, 0.3333, 0.3852], ["H", 0.3333, 1.0, 0.3621], ["H", 0.1667, 0.1667, 0.3621], ["H", 0.3333, 0.5, 0.3621], ["H", 0.5, 0.8333, 0.3621], ["H", 0.6667, 0.6667, 0.3621], ["H", 0.6667, 0.1667, 0.3621], ["H", 0.8333, 0.5, 0.3621], ["H", 0.0, 0.8333, 0.3621], ["H", 1.0, 0.3333, 0.3621], ["Ga", 0.0005, 0.5006, 0.0003], ["Ga", 0.1677, 0.833, 0.0008], ["Ga", 0.0014, 0.002, 0.0011], ["Ga", 0.1632, 0.3289, 0.9979], ["Ga", 0.3367, 0.6696, 0.9999], ["Ga", 0.334, 0.1672, 0.9992], ["Ga", 0.4997, 0.4984, 0.9992], ["Ga", 0.6691, 0.8327, 0.0008], ["Ga", 0.502, 0.0001, 0.0003], ["Ga", 0.6663, 0.3371, 0.0008], ["Ga", 0.8342, 0.6642, 0.0008], ["Ga", 0.8328, 0.1661, 0.9982], ["N", 0.1691, 0.6666, 0.0146], ["N", 0.3348, 0.0, 0.0139], ["N", 0.167, 0.1659, 0.015], ["N", 0.3314, 0.4989, 0.0131], ["N", 0.5035, 0.8348, 0.0149], ["N", 0.4985, 0.3339, 0.0151], ["N", 0.6669, 0.6639, 0.0144], ["N", 0.833, 0.002, 0.0145], ["N", 0.668, 0.1685, 0.0133], ["N", 0.836, 0.5011, 0.0155], ["N", 0.0007, 0.833, 0.0144], ["N", 0.998, 0.332, 0.0133], ["Ga", 0.1672, 0.6665, 0.0587], ["Ga", 0.3338, 0.0006, 0.0584], ["Ga", 0.1672, 0.167, 0.0586], ["Ga", 0.3329, 0.4994, 0.0578], ["Ga", 0.5004, 0.8335, 0.0588], ["Ga", 0.4996, 0.3335, 0.0587], ["Ga", 0.6663, 0.6657, 0.0586], ["Ga", 0.8332, 0.0007, 0.0586], ["Ga", 0.6674, 0.1671, 0.0582], ["Ga", 0.8338, 0.5002, 0.0591], ["Ga", 0.0001, 0.8333, 0.0588], ["Ga", 0.9999, 0.3329, 0.0579], ["N", 0.0, 0.5, 0.0732], ["N", 0.1667, 0.8333, 0.0732], ["N", 0.0, 0.0, 0.0732], ["N", 0.1667, 0.3333, 0.0732], ["N", 0.3333, 0.6667, 0.0732], ["N", 0.3333, 0.1667, 0.0732], ["N", 0.5, 0.5, 0.0732], ["N", 0.6667, 0.8333, 0.0732], ["N", 0.5, 0.0, 0.0732], ["N", 0.6667, 0.3333, 0.0732], ["N", 0.8333, 0.6667, 0.0732], ["N", 0.8333, 0.1667, 0.0732], ["Ga", 0.0, 0.5, 0.1175], ["Ga", 0.1667, 0.8333, 0.1175], ["Ga", 0.0, 0.0, 0.1175], ["Ga", 0.1667, 0.3333, 0.1175], ["Ga", 0.3333, 0.6667, 0.1175], ["Ga", 0.3333, 0.1667, 0.1175], ["Ga", 0.5, 0.5, 0.1175], ["Ga", 0.6667, 0.8333, 0.1175], ["Ga", 0.5, 0.0, 0.1175], ["Ga", 0.6667, 0.3333, 0.1175], ["Ga", 0.8333, 0.6667, 0.1175], ["Ga", 0.8333, 0.1667, 0.1175], ["N", 0.1667, 0.6667, 0.132], ["N", 0.3333, 1.0, 0.132], ["N", 0.1667, 0.1667, 0.132], ["N", 0.3333, 0.5, 0.132], ["N", 0.5, 0.8333, 0.132], ["N", 0.5, 0.3333, 0.132], ["N", 0.6667, 0.6667, 0.132], ["N", 0.8333, 1.0, 0.132], ["N", 0.6667, 0.1667, 0.132], ["N", 0.8333, 0.5, 0.132], ["N", 0.0, 0.8333, 0.132], ["N", 1.0, 0.3333, 0.132], ["Ga", 0.1667, 0.6667, 0.1762], ["Ga", 0.3333, 1.0, 0.1762], ["Ga", 0.1667, 0.1667, 0.1762], ["Ga", 0.3333, 0.5, 0.1762], ["Ga", 0.5, 0.8333, 0.1762], ["Ga", 0.5, 0.3333, 0.1762], ["Ga", 0.6667, 0.6667, 0.1762], ["Ga", 0.8333, 1.0, 0.1762], ["Ga", 0.6667, 0.1667, 0.1762], ["Ga", 0.8333, 0.5, 0.1762], ["Ga", 0.0, 0.8333, 0.1762], ["Ga", 1.0, 0.3333, 0.1762], ["N", 0.0, 0.5, 0.1907], ["N", 0.1667, 0.8333, 0.1907], ["N", 0.0, 0.0, 0.1907], ["N", 0.1667, 0.3333, 0.1907], ["N", 0.3333, 0.6667, 0.1907], ["N", 0.3333, 0.1667, 0.1907], ["N", 0.5, 0.5, 0.1907], ["N", 0.6667, 0.8333, 0.1907], ["N", 0.5, 0.0, 0.1907], ["N", 0.6667, 0.3333, 0.1907], ["N", 0.8333, 0.6667, 0.1907], ["N", 0.8333, 0.1667, 0.1907], ["Ga", 0.0, 0.5, 0.235], ["Ga", 0.1667, 0.8333, 0.235], ["Ga", 0.0, 0.0, 0.235], ["Ga", 0.1667, 0.3333, 0.235], ["Ga", 0.3333, 0.6667, 0.235], ["Ga", 0.3333, 0.1667, 0.235], ["Ga", 0.5, 0.5, 0.235], ["Ga", 0.6667, 0.8333, 0.235], ["Ga", 0.5, 0.0, 0.235], ["Ga", 0.6667, 0.3333, 0.235], ["Ga", 0.8333, 0.6667, 0.235], ["Ga", 0.8333, 0.1667, 0.235], ["N", 0.1667, 0.6667, 0.2495], ["N", 0.3333, 1.0, 0.2495], ["N", 0.1667, 0.1667, 0.2495], ["N", 0.3333, 0.5, 0.2495], ["N", 0.5, 0.8333, 0.2495], ["N", 0.5, 0.3333, 0.2495], ["N", 0.6667, 0.6667, 0.2495], ["N", 0.8333, 1.0, 0.2495], ["N", 0.6667, 0.1667, 0.2495], ["N", 0.8333, 0.5, 0.2495], ["N", 0.0, 0.8333, 0.2495], ["N", 1.0, 0.3333, 0.2495], ["H", 0.3333, 1.0, 0.2725], ["H", 0.1667, 0.1667, 0.2725], ["H", 0.3333, 0.5, 0.2725], ["H", 0.5, 0.8333, 0.2725], ["H", 0.6667, 0.6667, 0.2725], ["H", 0.6667, 0.1667, 0.2725], ["H", 0.8333, 0.5, 0.2725], ["H", 0.0, 0.8333, 0.2725], ["H", 1.0, 0.3333, 0.2725], ["O", 0.3757, 0.1977, 0.8496], ["Hf", 0.3204, 0.3224, 0.9342], ["O", 0.6953, 0.2764, 0.9067], ["O", 0.4449, 0.6616, 0.7309], ["Hf", 0.5059, 0.6823, 0.9286], ["O", 0.675, 0.3756, 0.961], ["O", 0.4962, 0.5038, 0.9562], ["Hf", 0.4485, 0.0402, 0.7573], ["O", 0.8076, 0.1406, 0.8889], ["O", 0.8308, 0.7111, 0.6741], ["O", 0.1375, 0.5244, 0.796], ["O", 0.1477, 0.2898, 0.8426], ["Hf", 0.997, 0.183, 0.9265], ["O", 0.3827, 0.7393, 0.9022], ["Ti", 0.7043, 0.1709, 0.8176], ["N", 0.8769, 0.4563, 0.7867], ["O", 0.5859, 0.4863, 0.8488], ["Hf", 0.9703, 0.3755, 0.7594], ["O", 0.3237, 0.8418, 0.733], ["N", 0.6569, 0.3306, 0.6776], ["O", 0.9264, 0.7328, 0.7895], ["O", 0.1469, 0.7021, 0.9061], ["Hf", 0.2665, 0.4603, 0.8155], ["Ti", 0.9638, 0.7459, 0.8754], ["O", 0.8663, 0.6058, 0.8429], ["O", 0.4472, 0.0275, 0.903], ["O", 0.9434, 0.0373, 0.8484], ["Hf", 0.7087, 0.21, 0.7043], ["N", 0.4616, 0.4669, 0.6769], ["O", 0.3809, 0.3984, 0.7356], ["O", 0.1754, 0.7746, 0.7959], ["Hf", 0.0128, 0.5945, 0.8164], ["N", 0.4105, 0.6404, 0.792], ["O", 0.8832, 0.2668, 0.8354], ["O", 0.3419, 0.4994, 0.9103], ["Hf", 0.5198, 0.5723, 0.7646], ["O", 0.3106, 0.5786, 0.8505], ["O", 0.4976, 0.3516, 0.9067], ["O", 0.8799, 0.9355, 0.7191], ["O", 0.0331, 0.3676, 0.9029], ["Hf", 0.2143, 0.559, 0.8883], ["O", 0.1378, 0.5489, 0.7376], ["N", 0.146, 0.2974, 0.9561], ["O", 0.9047, 0.1977, 0.731], ["O", 0.6558, 0.2723, 0.8476], ["O", 0.6619, 0.5438, 0.7342], ["Hf", 0.5259, 0.3381, 0.8161], ["Hf", 0.7985, 0.989, 0.7536], ["O", 0.637, 0.7639, 0.8383], ["Hf", 0.5485, 0.3842, 0.706], ["O", 0.9546, 0.0064, 0.7806], ["Hf", 0.3343, 0.847, 0.9314], ["Hf", 0.6596, 0.0848, 0.925], ["O", 0.1505, 0.335, 0.6771], ["O", 0.0207, 0.0056, 0.6719], ["O", 0.8241, 0.1537, 0.954], ["Ti", 0.0105, 0.6631, 0.9362], ["Hf", 0.4958, 0.8433, 0.7018], ["O", 0.3429, 0.1868, 0.9586], ["Hf", 0.2863, 0.705, 0.77], ["Hf", 0.9807, 0.1598, 0.8125], ["N", 0.3907, 0.3797, 0.794], ["Hf", 0.161, 0.1209, 0.8581], ["O", 0.6198, 0.0176, 0.7332], ["Hf", 0.7532, 0.932, 0.8711], ["Hf", 0.2375, 0.2211, 0.7652], ["O", 0.0022, 0.5287, 0.9588], ["Hf", 0.8322, 0.5747, 0.7582], ["Ti", 0.8449, 0.8411, 0.9372], ["O", 0.8656, 0.5505, 0.9031], ["O", 0.1712, 0.1859, 0.9011], ["O", 0.8849, 0.9754, 0.9078], ["O", 0.6308, 0.8296, 0.6767], ["O", 0.524, 0.0166, 0.6781], ["O", 0.5179, 0.2034, 0.7285], ["O", 0.1247, 0.8298, 0.6773], ["O", 0.1625, 0.1181, 0.81], ["O", 0.8366, 0.1728, 0.6755], ["Hf", 0.6806, 0.4916, 0.9285], ["O", 0.1121, 0.3015, 0.7794], ["O", 0.6556, 0.0015, 0.8332], ["Ti", 0.9581, 0.8342, 0.697], ["O", 0.099, 0.8993, 0.8462], ["O", 0.9715, 0.9889, 0.9597], ["O", 0.9908, 0.8189, 0.9124], ["O", 0.8177, 0.1543, 0.7849], ["Ti", 0.7177, 0.6433, 0.8337], ["Hf", 0.0027, 0.1499, 0.6976], ["N", 0.6644, 0.8027, 0.7736], ["O", 0.4584, 0.897, 0.7855], ["O", 0.8469, 0.6715, 0.9574], ["O", 0.6784, 0.8141, 0.9592], ["O", 0.6654, 0.539, 0.7935], ["O", 0.0418, 0.527, 0.8574], ["O", 0.0064, 0.525, 0.6754], ["O", 0.6231, 0.9002, 0.9072], ["O", 0.826, 0.3872, 0.7312], ["O", 0.6766, 0.6718, 0.914], ["Hf", 0.3258, 0.496, 0.7003], ["O", 0.1704, 0.8194, 0.9581], ["Ti", 0.5636, 0.8171, 0.8044], ["Hf", 0.0973, 0.9145, 0.7983], ["Hf", 0.5112, 0.2093, 0.8831], ["O", 0.5065, 0.9953, 0.9577], ["O", 0.5606, 0.1876, 0.7929], ["O", 0.2648, 0.0416, 0.7676], ["O", 0.1484, 0.172, 0.7256], ["Hf", 0.1323, 0.6718, 0.7013], ["N", 0.3137, 0.6736, 0.6802], ["Hf", 0.8727, 0.3502, 0.8777], ["O", 0.8281, 0.7819, 0.8658], ["O", 0.3681, 0.7091, 0.9584], ["O", 0.9798, 0.7114, 0.7266]]}, "structure_after_r2scan": {"lattice_angstrom": [[9.567, 5.524, 0.0], [-9.567, 5.524, 0.0], [0.0, 0.0, 44.21]], "sites_fractional": [["Ga", 0.9969, 0.5011, 0.6352], ["Ga", 0.1593, 0.832, 0.6356], ["Ga", 0.9984, 0.9967, 0.6311], ["Ga", 0.1637, 0.3373, 0.6343], ["Ga", 0.3287, 0.6684, 0.6371], ["Ga", 0.3335, 0.1695, 0.6276], ["Ga", 0.4953, 0.4976, 0.6361], ["Ga", 0.661, 0.8302, 0.6364], ["Ga", 0.5033, 0.0023, 0.6368], ["Ga", 0.667, 0.333, 0.6365], ["Ga", 0.8285, 0.6661, 0.6334], ["Ga", 0.8299, 0.1658, 0.6339], ["N", 0.1645, 0.6694, 0.6204], ["N", 0.3313, 0.9991, 0.622], ["N", 0.1659, 0.1703, 0.6195], ["N", 0.3302, 0.5022, 0.6206], ["N", 0.4959, 0.8335, 0.6207], ["N", 0.5011, 0.3347, 0.6194], ["N", 0.6607, 0.6644, 0.6205], ["N", 0.8297, 0.9972, 0.6204], ["N", 0.6648, 0.1666, 0.6199], ["N", 0.8306, 0.5006, 0.6203], ["N", 0.9972, 0.8308, 0.6185], ["N", 0.997, 0.334, 0.6201], ["Ga", 0.1669, 0.6667, 0.5765], ["Ga", 0.3335, 0.9977, 0.576], ["Ga", 0.1658, 0.168, 0.5748], ["Ga", 0.3334, 0.5013, 0.5766], ["Ga", 0.4991, 0.8329, 0.5769], ["Ga", 0.5026, 0.3358, 0.5754], ["Ga", 0.6656, 0.6667, 0.5764], ["Ga", 0.8312, 0.9991, 0.5761], ["Ga", 0.6661, 0.1667, 0.5762], ["Ga", 0.8332, 0.4999, 0.5763], ["Ga", 0.9998, 0.832, 0.5751], ["Ga", 0.9994, 0.3338, 0.576], ["N", 0.0, 0.5, 0.5614], ["N", 0.1667, 0.8333, 0.5614], ["N", 0.0, 0.0, 0.5614], ["N", 0.1667, 0.3333, 0.5614], ["N", 0.3333, 0.6667, 0.5614], ["N", 0.3333, 0.1667, 0.5614], ["N", 0.5, 0.5, 0.5614], ["N", 0.6667, 0.8333, 0.5614], ["N", 0.5, 0.0, 0.5614], ["N", 0.6667, 0.3333, 0.5614], ["N", 0.8333, 0.6667, 0.5614], ["N", 0.8333, 0.1667, 0.5614], ["Ga", 0.0, 0.5, 0.5171], ["Ga", 0.1667, 0.8333, 0.5171], ["Ga", 0.0, 0.0, 0.5171], ["Ga", 0.1667, 0.3333, 0.5171], ["Ga", 0.3333, 0.6667, 0.5171], ["Ga", 0.3333, 0.1667, 0.5171], ["Ga", 0.5, 0.5, 0.5171], ["Ga", 0.6667, 0.8333, 0.5171], ["Ga", 0.5, 0.0, 0.5171], ["Ga", 0.6667, 0.3333, 0.5171], ["Ga", 0.8333, 0.6667, 0.5171], ["Ga", 0.8333, 0.1667, 0.5171], ["N", 0.1667, 0.6667, 0.5027], ["N", 0.3333, 1.0, 0.5027], ["N", 0.1667, 0.1667, 0.5027], ["N", 0.3333, 0.5, 0.5027], ["N", 0.5, 0.8333, 0.5027], ["N", 0.5, 0.3333, 0.5027], ["N", 0.6667, 0.6667, 0.5027], ["N", 0.8333, 1.0, 0.5027], ["N", 0.6667, 0.1667, 0.5027], ["N", 0.8333, 0.5, 0.5027], ["N", 0.0, 0.8333, 0.5027], ["N", 1.0, 0.3333, 0.5027], ["Ga", 0.1667, 0.6667, 0.4584], ["Ga", 0.3333, 1.0, 0.4584], ["Ga", 0.1667, 0.1667, 0.4584], ["Ga", 0.3333, 0.5, 0.4584], ["Ga", 0.5, 0.8333, 0.4584], ["Ga", 0.5, 0.3333, 0.4584], ["Ga", 0.6667, 0.6667, 0.4584], ["Ga", 0.8333, 1.0, 0.4584], ["Ga", 0.6667, 0.1667, 0.4584], ["Ga", 0.8333, 0.5, 0.4584], ["Ga", 0.0, 0.8333, 0.4584], ["Ga", 1.0, 0.3333, 0.4584], ["N", 0.0, 0.5, 0.4439], ["N", 0.1667, 0.8333, 0.4439], ["N", 0.0, 0.0, 0.4439], ["N", 0.1667, 0.3333, 0.4439], ["N", 0.3333, 0.6667, 0.4439], ["N", 0.3333, 0.1667, 0.4439], ["N", 0.5, 0.5, 0.4439], ["N", 0.6667, 0.8333, 0.4439], ["N", 0.5, 0.0, 0.4439], ["N", 0.6667, 0.3333, 0.4439], ["N", 0.8333, 0.6667, 0.4439], ["N", 0.8333, 0.1667, 0.4439], ["Ga", 0.0, 0.5, 0.3997], ["Ga", 0.1667, 0.8333, 0.3997], ["Ga", 0.0, 0.0, 0.3997], ["Ga", 0.1667, 0.3333, 0.3997], ["Ga", 0.3333, 0.6667, 0.3997], ["Ga", 0.3333, 0.1667, 0.3997], ["Ga", 0.5, 0.5, 0.3997], ["Ga", 0.6667, 0.8333, 0.3997], ["Ga", 0.5, 0.0, 0.3997], ["Ga", 0.6667, 0.3333, 0.3997], ["Ga", 0.8333, 0.6667, 0.3997], ["Ga", 0.8333, 0.1667, 0.3997], ["N", 0.1667, 0.6667, 0.3852], ["N", 0.3333, 1.0, 0.3852], ["N", 0.1667, 0.1667, 0.3852], ["N", 0.3333, 0.5, 0.3852], ["N", 0.5, 0.8333, 0.3852], ["N", 0.5, 0.3333, 0.3852], ["N", 0.6667, 0.6667, 0.3852], ["N", 0.8333, 1.0, 0.3852], ["N", 0.6667, 0.1667, 0.3852], ["N", 0.8333, 0.5, 0.3852], ["N", 0.0, 0.8333, 0.3852], ["N", 1.0, 0.3333, 0.3852], ["H", 0.3333, 1.0, 0.3621], ["H", 0.1667, 0.1667, 0.3621], ["H", 0.3333, 0.5, 0.3621], ["H", 0.5, 0.8333, 0.3621], ["H", 0.6667, 0.6667, 0.3621], ["H", 0.6667, 0.1667, 0.3621], ["H", 0.8333, 0.5, 0.3621], ["H", 0.0, 0.8333, 0.3621], ["H", 1.0, 0.3333, 0.3621], ["Ga", 0.0026, 0.4999, 0.0008], ["Ga", 0.1701, 0.8328, 0.0008], ["Ga", 0.0031, 0.0019, 0.0012], ["Ga", 0.1661, 0.3282, 0.9977], ["Ga", 0.3387, 0.6694, 0.0], ["Ga", 0.3363, 0.1668, 0.9996], ["Ga", 0.5022, 0.4981, 0.9995], ["Ga", 0.6709, 0.8324, 0.001], ["Ga", 0.5045, 0.9994, 0.0], ["Ga", 0.6686, 0.3369, 0.001], ["Ga", 0.8362, 0.6639, 0.0013], ["Ga", 0.8351, 0.1656, 0.9981], ["N", 0.1713, 0.6666, 0.0148], ["N", 0.3374, 0.9994, 0.014], ["N", 0.1692, 0.1652, 0.0151], ["N", 0.3339, 0.499, 0.0131], ["N", 0.5056, 0.8346, 0.0151], ["N", 0.5011, 0.3339, 0.0153], ["N", 0.6691, 0.6638, 0.0147], ["N", 0.8348, 0.0018, 0.0147], ["N", 0.6703, 0.1681, 0.0133], ["N", 0.838, 0.5009, 0.0158], ["N", 0.0031, 0.8332, 0.0144], ["N", 0.0004, 0.3312, 0.0133], ["Ga", 0.1674, 0.6666, 0.0587], ["Ga", 0.334, 0.0005, 0.0584], ["Ga", 0.1674, 0.167, 0.0586], ["Ga", 0.3331, 0.4994, 0.0578], ["Ga", 0.5006, 0.8336, 0.0588], ["Ga", 0.4998, 0.3336, 0.0588], ["Ga", 0.6665, 0.6657, 0.0588], ["Ga", 0.8334, 0.0008, 0.0586], ["Ga", 0.6676, 0.1669, 0.0581], ["Ga", 0.8339, 0.5002, 0.0592], ["Ga", 0.0005, 0.8335, 0.0587], ["Ga", 0.0001, 0.3326, 0.0579], ["N", 0.0, 0.5, 0.0732], ["N", 0.1667, 0.8333, 0.0732], ["N", 0.0, 0.0, 0.0732], ["N", 0.1667, 0.3333, 0.0732], ["N", 0.3333, 0.6667, 0.0732], ["N", 0.3333, 0.1667, 0.0732], ["N", 0.5, 0.5, 0.0732], ["N", 0.6667, 0.8333, 0.0732], ["N", 0.5, 0.0, 0.0732], ["N", 0.6667, 0.3333, 0.0732], ["N", 0.8333, 0.6667, 0.0732], ["N", 0.8333, 0.1667, 0.0732], ["Ga", 0.0, 0.5, 0.1175], ["Ga", 0.1667, 0.8333, 0.1175], ["Ga", 0.0, 0.0, 0.1175], ["Ga", 0.1667, 0.3333, 0.1175], ["Ga", 0.3333, 0.6667, 0.1175], ["Ga", 0.3333, 0.1667, 0.1175], ["Ga", 0.5, 0.5, 0.1175], ["Ga", 0.6667, 0.8333, 0.1175], ["Ga", 0.5, 0.0, 0.1175], ["Ga", 0.6667, 0.3333, 0.1175], ["Ga", 0.8333, 0.6667, 0.1175], ["Ga", 0.8333, 0.1667, 0.1175], ["N", 0.1667, 0.6667, 0.132], ["N", 0.3333, 1.0, 0.132], ["N", 0.1667, 0.1667, 0.132], ["N", 0.3333, 0.5, 0.132], ["N", 0.5, 0.8333, 0.132], ["N", 0.5, 0.3333, 0.132], ["N", 0.6667, 0.6667, 0.132], ["N", 0.8333, 1.0, 0.132], ["N", 0.6667, 0.1667, 0.132], ["N", 0.8333, 0.5, 0.132], ["N", 0.0, 0.8333, 0.132], ["N", 1.0, 0.3333, 0.132], ["Ga", 0.1667, 0.6667, 0.1762], ["Ga", 0.3333, 1.0, 0.1762], ["Ga", 0.1667, 0.1667, 0.1762], ["Ga", 0.3333, 0.5, 0.1762], ["Ga", 0.5, 0.8333, 0.1762], ["Ga", 0.5, 0.3333, 0.1762], ["Ga", 0.6667, 0.6667, 0.1762], ["Ga", 0.8333, 1.0, 0.1762], ["Ga", 0.6667, 0.1667, 0.1762], ["Ga", 0.8333, 0.5, 0.1762], ["Ga", 0.0, 0.8333, 0.1762], ["Ga", 1.0, 0.3333, 0.1762], ["N", 0.0, 0.5, 0.1907], ["N", 0.1667, 0.8333, 0.1907], ["N", 0.0, 0.0, 0.1907], ["N", 0.1667, 0.3333, 0.1907], ["N", 0.3333, 0.6667, 0.1907], ["N", 0.3333, 0.1667, 0.1907], ["N", 0.5, 0.5, 0.1907], ["N", 0.6667, 0.8333, 0.1907], ["N", 0.5, 0.0, 0.1907], ["N", 0.6667, 0.3333, 0.1907], ["N", 0.8333, 0.6667, 0.1907], ["N", 0.8333, 0.1667, 0.1907], ["Ga", 0.0, 0.5, 0.235], ["Ga", 0.1667, 0.8333, 0.235], ["Ga", 0.0, 0.0, 0.235], ["Ga", 0.1667, 0.3333, 0.235], ["Ga", 0.3333, 0.6667, 0.235], ["Ga", 0.3333, 0.1667, 0.235], ["Ga", 0.5, 0.5, 0.235], ["Ga", 0.6667, 0.8333, 0.235], ["Ga", 0.5, 0.0, 0.235], ["Ga", 0.6667, 0.3333, 0.235], ["Ga", 0.8333, 0.6667, 0.235], ["Ga", 0.8333, 0.1667, 0.235], ["N", 0.1667, 0.6667, 0.2495], ["N", 0.3333, 1.0, 0.2495], ["N", 0.1667, 0.1667, 0.2495], ["N", 0.3333, 0.5, 0.2495], ["N", 0.5, 0.8333, 0.2495], ["N", 0.5, 0.3333, 0.2495], ["N", 0.6667, 0.6667, 0.2495], ["N", 0.8333, 1.0, 0.2495], ["N", 0.6667, 0.1667, 0.2495], ["N", 0.8333, 0.5, 0.2495], ["N", 0.0, 0.8333, 0.2495], ["N", 1.0, 0.3333, 0.2495], ["H", 0.3333, 1.0, 0.2725], ["H", 0.1667, 0.1667, 0.2725], ["H", 0.3333, 0.5, 0.2725], ["H", 0.5, 0.8333, 0.2725], ["H", 0.6667, 0.6667, 0.2725], ["H", 0.6667, 0.1667, 0.2725], ["H", 0.8333, 0.5, 0.2725], ["H", 0.0, 0.8333, 0.2725], ["H", 1.0, 0.3333, 0.2725], ["O", 0.3823, 0.1922, 0.8501], ["Hf", 0.3251, 0.3175, 0.934], ["O", 0.7039, 0.2718, 0.9064], ["O", 0.4412, 0.6526, 0.732], ["Hf", 0.5088, 0.6806, 0.9285], ["O", 0.6798, 0.3726, 0.9611], ["O", 0.5018, 0.5013, 0.9565], ["Hf", 0.4503, 0.0298, 0.7572], ["O", 0.8122, 0.1315, 0.889], ["O", 0.834, 0.7026, 0.6747], ["O", 0.1454, 0.5193, 0.7964], ["O", 0.1523, 0.2801, 0.8432], ["Hf", 0.0013, 0.1763, 0.9269], ["O", 0.383, 0.735, 0.9023], ["Ti", 0.7076, 0.1598, 0.8174], ["N", 0.885, 0.4505, 0.7875], ["O", 0.5949, 0.4777, 0.8488], ["Hf", 0.9747, 0.3668, 0.7602], ["O", 0.3249, 0.833, 0.7332], ["N", 0.6606, 0.3232, 0.6782], ["O", 0.9305, 0.7214, 0.7914], ["O", 0.1475, 0.6959, 0.9063], ["Hf", 0.2703, 0.452, 0.8164], ["Ti", 0.9679, 0.7381, 0.8767], ["O", 0.8731, 0.5971, 0.8439], ["O", 0.4531, 0.0257, 0.9033], ["O", 0.9483, 0.0285, 0.8492], ["Hf", 0.7128, 0.2022, 0.7053], ["N", 0.4617, 0.4576, 0.6775], ["O", 0.3839, 0.3909, 0.736], ["O", 0.1826, 0.7694, 0.7955], ["Hf", 0.0212, 0.5909, 0.8167], ["N", 0.4165, 0.6309, 0.7931], ["O", 0.8885, 0.2555, 0.8352], ["O", 0.3463, 0.4962, 0.9111], ["Hf", 0.5235, 0.5628, 0.7649], ["O", 0.3177, 0.5687, 0.8516], ["O", 0.5044, 0.3476, 0.907], ["O", 0.8855, 0.9281, 0.7194], ["O", 0.0366, 0.36, 0.9032], ["Hf", 0.2174, 0.5519, 0.8887], ["O", 0.1401, 0.5381, 0.7376], ["N", 0.1513, 0.2948, 0.9561], ["O", 0.9062, 0.1894, 0.7312], ["O", 0.6626, 0.2618, 0.8475], ["O", 0.6652, 0.5339, 0.7345], ["Hf", 0.5312, 0.3294, 0.8161], ["Hf", 0.8042, 0.9794, 0.7541], ["O", 0.6458, 0.7555, 0.8378], ["Hf", 0.5512, 0.3754, 0.7062], ["O", 0.9569, 0.993, 0.7814], ["Hf", 0.3367, 0.8443, 0.9313], ["Hf", 0.664, 0.0791, 0.9246], ["O", 0.151, 0.3285, 0.6772], ["O", 0.0252, 1.0, 0.6721], ["O", 0.8274, 0.1491, 0.9542], ["Ti", 0.0137, 0.6596, 0.9366], ["Hf", 0.4982, 0.8347, 0.7022], ["O", 0.3485, 0.1848, 0.9591], ["Hf", 0.2935, 0.6953, 0.77], ["Hf", 0.9844, 0.149, 0.8132], ["N", 0.3956, 0.3718, 0.7943], ["Hf", 0.1679, 0.1136, 0.8585], ["O", 0.6222, 0.0087, 0.7334], ["Hf", 0.7574, 0.9223, 0.8711], ["Hf", 0.2421, 0.2139, 0.7658], ["O", 0.005, 0.5259, 0.9595], ["Hf", 0.8351, 0.5651, 0.7589], ["Ti", 0.8467, 0.837, 0.9376], ["O", 0.8686, 0.5517, 0.9042], ["O", 0.1767, 0.1792, 0.9017], ["O", 0.8877, 0.9684, 0.908], ["O", 0.6329, 0.8205, 0.6771], ["O", 0.5229, 0.0058, 0.6784], ["O", 0.5216, 0.195, 0.7288], ["O", 0.1287, 0.8238, 0.6778], ["O", 0.1666, 0.1103, 0.8102], ["O", 0.8372, 0.1649, 0.6757], ["Hf", 0.6835, 0.4903, 0.9292], ["O", 0.1153, 0.2924, 0.7803], ["O", 0.6594, 0.9919, 0.8335], ["Ti", 0.9626, 0.8264, 0.6974], ["O", 0.1042, 0.8919, 0.8465], ["O", 0.9733, 0.988, 0.96], ["O", 0.9966, 0.8172, 0.9132], ["O", 0.8214, 0.1429, 0.7851], ["Ti", 0.7277, 0.6354, 0.8337], ["Hf", 0.0045, 0.1423, 0.6979], ["N", 0.6684, 0.7934, 0.7735], ["O", 0.4632, 0.8874, 0.7855], ["O", 0.8497, 0.6699, 0.9581], ["O", 0.6813, 0.8124, 0.9597], ["O", 0.6702, 0.5285, 0.7933], ["O", 0.0472, 0.5173, 0.8577], ["O", 0.0091, 0.5201, 0.676], ["O", 0.6258, 0.8928, 0.907], ["O", 0.8275, 0.3782, 0.7325], ["O", 0.6809, 0.6715, 0.9145], ["Hf", 0.325, 0.4858, 0.701], ["O", 0.1739, 0.8173, 0.9584], ["Ti", 0.5684, 0.8072, 0.8045], ["Hf", 0.102, 0.9067, 0.7986], ["Hf", 0.5201, 0.2069, 0.8833], ["O", 0.5114, 0.9907, 0.9577], ["O", 0.5644, 0.1769, 0.7931], ["O", 0.2695, 0.0354, 0.7678], ["O", 0.1501, 0.17, 0.7261], ["Hf", 0.1353, 0.6652, 0.7021], ["N", 0.3156, 0.6651, 0.6806], ["Hf", 0.8779, 0.3386, 0.8769], ["O", 0.8319, 0.7724, 0.8665], ["O", 0.3714, 0.7071, 0.9586], ["O", 0.9842, 0.7062, 0.7274]]}, "definitions": "The barrier for holes is the channel's valence edge less the insulator's, and that for electrons is the insulator's conduction edge less the channel's. By our own rule, the glass's valence edge passes over one filled level for every 20 anions, which in oxides usually puts it 0.2 to 0.7 eV under the highest, and with nitrogen can put it further. Its conduction edge passes over up to as many empty levels that are spread over fewer than ten atoms.", "run_times": ["r²SCAN and HSE06 on the channel's crystal (4 atoms): 11 s on 16 vCPUs (Intel Xeon).", "melt, quench and vibrations of the glass with PET-MAD, 6 runs (102 atoms): 1,681 to 1,885 s each on 4 vCPUs (AMD EPYC).", "r²SCAN relaxation of the glass in the DFT code, 6 runs (102 atoms): 253 to 744 s each on 16 vCPUs (AMD EPYC, Intel Xeon).", "levels of the glass in the DFT code, once with HSE06 and twice with dielectric-dependent PBE0, 6 runs (102 atoms): 489 to 1,122 s each on 16 vCPUs (AMD EPYC, Intel Xeon).", "melt and quench of the insulator on the channel with PET-MAD, 10 runs (281 atoms): 656 to 2,277 s each on 16 vCPUs (AMD EPYC, Intel Xeon).", "r²SCAN relaxation of the stack in the DFT code, 10 runs (371 atoms): 408 to 993 s each on 16 vCPUs (AMD EPYC, Intel Xeon)."]}